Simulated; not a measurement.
{"subject": "Segregation of H as an interstitial to the coincidence interface of Al3Sc(111) with Ti(0001)", "series": ["Guests as interstitials at the coincidence interface of Al3Sc(111) with Ti(0001), in which the guest changes", "H as an interstitial at the interfaces of Al3Sc (L12), in which the other material or the faces that meet changes"], "method": "Plane-wave PAW r²SCAN, at a cutoff of 510 eV, with no spin–orbit coupling, zero-point energy or entropy. The periodic cell has 120 sites and one guest for every 0.87 nm² of the interface, 10.0 Å from its images. Its size is fixed, and its second interface, whose atoms are held, is 14.2 Å away across the Al3Sc. The learned potential PET-MAD proposed forms at the interface from 57 starts. r²SCAN relaxed 6 of those forms, mostly the likeliest to be lowest. The perfect crystal, in a cell of 108 sites, was searched likewise. Throughout, the perfect crystal included, the guest is an added atom. It may prefer another sort of site, which isn't compared here. A guest beside a vacancy wasn't tried, and a large one may lie lower there. Nor was it tried on the sites of the Ti or inside that, where it may lie lower. Relaxations ran to 0.015 eV/Å, looser than the program's default, on 4 k-points with a Gaussian smearing of 0.25 eV. Each energy is a single point on 27 k-points, at a smearing of 0.15 eV, with a search for lower electronic states, extrapolated to no smearing. In those the program solves a few k-points and interpolates to the rest, which isn't its default, and the search's trials take a coarser mesh. The other cells' meshes are about as dense. The other methods are such single points on r²SCAN's lowest structures, scaled to their own volume of Al3Sc: PBEsol (480 eV, lengths × 0.9961) and RPBE (480 eV, lengths × 1.0128). Neighbours are an element's atoms up to 1.25 times as far as its nearest. A Bader charge is left out where the program warned that the basins are ill-defined. A segregation energy is a form's energy less that of the guest's lowest form in the perfect crystal, so a negative one means that the interface binds it. Whether the guest would dissolve or precipitate isn't tested.", "known_errors": "In our tests on 6 cases at interfaces, twice the area moved the lowest segregation energy by 0.04 eV on average (8% of the mean size, and at most 0.11 eV), and the change in the work of separation by 0.07 eV on average (8% of the mean size, and at most 0.18 eV). Harder searches on other potentials found a form over 0.05 eV lower, in the bulk or at the interface, in none of 20 random cases, and on the faces in 4 of 20. None of those tests had a compound wire or SiO2. An added guest in a conducting compound has many forms. ", "lab_check": "Too few measurements could be compared to pass or fail our segregation energies at interfaces. Against the only one, a loosely measured enthalpy at Al's interface with Al₂O₃, r²SCAN bound the guest too weakly, by 57% of the measured size.", "clean_interface": {"method": "r²SCAN", "surface_cells_of_wire_and_partner": [1, 4], "angle_between_their_shortest_lattice_vectors_deg": 0.0, "wire_strain_percent": 0, "partner_principal_strains_percent": [-1.6, -1.6], "wire_thickness_A": 14.2, "partner_thickness_A": 9.5, "wire_atoms_in_a_full_layer": 12, "wire_atoms_added_at_the_interface": 0, "wires_outer_layers": [{"atoms": 12, "spacing_from_the_partners_first_layer_A": 2.37}], "pairs_across_the_interface": {"Al-Ti": {"shortest_A": 2.79, "within_3.37_A": {"pairs_per_nm2": 31.1, "mean_A": 2.86}}, "Sc-Ti": {"shortest_A": 3.02, "within_3.96_A": {"pairs_per_nm2": 10.4, "mean_A": 3.02}}}, "work_of_separation_J_m2": 3.39, "work_of_parting_one_layer_within_the_wire_J_m2": 2.6, "found_by": "learned potentials' searches over translations and the number of the wire's formula units, with the lowest forms relaxed in r²SCAN. The orientation and termination were chosen, and the interface was kept sharp."}, "in_the_perfect_crystal": [{"form": "interstitial", "r²SCAN": {"nearest_site_of_the_clean_cell_A": 1.67, "guest_to_neighbours_A": {"Al": [1.81, 1.82], "Sc": [2.07, 2.07]}, "guest_Voronoi_volume_A3": 9.4, "largest_move_of_the_host_A": 0.14, "guest_Bader_charge_e": -1.11, "guest_Hirshfeld_moment_muB": 0.0}, "PBEsol": {"guest_Hirshfeld_moment_muB": 0.0}, "RPBE": {"guest_Hirshfeld_moment_muB": 0.0}}, {"form": "interstitial", "r²SCAN": {"nearest_site_of_the_clean_cell_A": 1.71, "guest_to_neighbours_A": {"Al": [1.84, 1.84, 1.85], "Sc": [1.92]}, "guest_Voronoi_volume_A3": 10.1, "largest_move_of_the_host_A": 0.13, "guest_Bader_charge_e": -1.16, "guest_Hirshfeld_moment_muB": 0.0, "above_the_lowest_eV": 0.0}}], "at_the_interface": [{"form": "interstitial, 0.5 Å from the plane, towards the Ti", "such_places_per_nm2": 3.46, "r²SCAN": {"nearest_site_of_the_clean_cell_A": 1.81, "guest_to_neighbours_A": {"Ti": [1.86, 1.86, 1.86], "Sc": [1.89]}, "guest_Voronoi_volume_A3": 10.3, "largest_move_of_the_host_A": 0.08, "guest_Hirshfeld_moment_muB": 0.0, "segregation_energy_eV": -1.48}, "PBEsol": {"guest_Hirshfeld_moment_muB": 0.0}, "RPBE": {"guest_Hirshfeld_moment_muB": 0.0}}, {"form": "interstitial, 1.6 Å from the plane, towards the Ti", "such_places_per_nm2": 10.37, "r²SCAN": {"nearest_site_of_the_clean_cell_A": 1.74, "guest_to_neighbours_A": {"Ti": [1.82, 1.82, 1.83, 1.86]}, "guest_Voronoi_volume_A3": 9.8, "largest_move_of_the_host_A": 0.09, "guest_Hirshfeld_moment_muB": 0.0, "segregation_energy_eV": -1.24}}, {"form": "interstitial, 0.6 Å from the plane, towards the Ti", "such_places_per_nm2": 3.46, "r²SCAN": {"nearest_site_of_the_clean_cell_A": 1.78, "guest_to_neighbours_A": {"Ti": [1.82, 1.82, 1.82], "Al": [2.39, 2.39, 2.4]}, "guest_Voronoi_volume_A3": 8.9, "largest_move_of_the_host_A": 0.07, "guest_Hirshfeld_moment_muB": 0.0, "segregation_energy_eV": -1.18}}, {"form": "interstitial, 0.3 Å from the plane, towards the Ti", "such_places_per_nm2": 10.37, "r²SCAN": {"nearest_site_of_the_clean_cell_A": 1.84, "guest_to_neighbours_A": {"Ti": [1.88, 1.88, 2.0], "Sc": [2.08], "Al": [2.4, 2.4]}, "guest_Voronoi_volume_A3": 9.1, "largest_move_of_the_host_A": 0.09, "guest_Hirshfeld_moment_muB": 0.0, "segregation_energy_eV": -1.17}}, {"form": "interstitial, 0.6 Å from the plane, towards the Ti", "such_places_per_nm2": 10.37, "r²SCAN": {"nearest_site_of_the_clean_cell_A": 1.72, "guest_to_neighbours_A": {"Ti": [1.81, 1.81, 1.81], "Al": [1.82]}, "guest_Voronoi_volume_A3": 9.6, "largest_move_of_the_host_A": 0.09, "guest_Hirshfeld_moment_muB": 0.0, "segregation_energy_eV": -0.91}}, {"form": "interstitial, 0.7 Å from the plane", "such_places_per_nm2": 10.37, "r²SCAN": {"nearest_site_of_the_clean_cell_A": 1.68, "guest_to_neighbours_A": {"Al": [1.8, 1.8], "Ti": [1.85], "Sc": [1.88]}, "guest_Voronoi_volume_A3": 9.6, "largest_move_of_the_host_A": 0.13, "guest_Hirshfeld_moment_muB": 0.0, "segregation_energy_eV": -0.62}}], "lowest_form": {"segregation_energy_eV": {"r²SCAN": -1.48, "PBEsol": -1.34, "RPBE": -1.34}, "agreement": "The methods agree on the sign. In r²SCAN, PBEsol and RPBE the interface binds the guest. They span 0.14 eV, or 9% of the largest."}, "cohesion": {"method": "The cell is parted between its two materials by 13 Å of vacuum, with a dipole correction, and relaxed. The change in the work of separation is the guest's energy on the faces less that in its lowest form at the interface (Rice and Wang's measure), so a positive one strengthens it and a negative one embrittles it. This is ideal brittle parting, with no plasticity, and it matters only as far as the guest gathers there. r²SCAN relaxed 4 of the potential's forms on the faces. The two materials stay joined at the cell's second interface.", "lab_check": "This sort missed its lab check, of the sign of a guest's effect on adhesion. With the guest in the lowest form that counted on either face, r²SCAN (in some cases r²SCAN+rVV10) had the right sign in 12 of 13 cases where it lowers a measured adhesion, and in 6 of 11 where it raises one (3 of 11 before we found values on oxides' faces unsound, and stopped counting them). With the guest kept on the wire's face those were 9 of 13 and 9 of 11. Most of the measurements are loose, and a bare face can be far more reactive than a real one.", "doubts": ["Some of these results are doubtful; see the notes after them."], "with_the_guest_on_the_face_of_the_wire": {"form": "added, 0.8 Å beyond the outermost plane of the face of Al3Sc", "r²SCAN": {"guest_to_neighbours_A": {"Al": [1.88, 1.89], "Sc": [2.02]}, "largest_move_of_the_host_A": 0.08, "guest_Bader_charge_e": -0.92, "guest_Hirshfeld_moment_muB": 0.0, "change_in_work_function_eV": -0.05, "segregation_energy_eV": -1.23}, "PBEsol": {"guest_Hirshfeld_moment_muB": 0.0}, "RPBE": {"guest_Hirshfeld_moment_muB": 0.0}, "change_in_work_of_separation_eV_per_guest": {"r²SCAN": 0.25, "PBEsol": 0.24, "RPBE": 0.21}, "at_this_coverage": {"r²SCAN": {"J_m2": 0.05, "percent_of_the_clean_work": 1.4}}, "agreement": "The methods agree on the sign. In r²SCAN, PBEsol and RPBE it raises the work of this parting, which isn't the easiest. They span 0.04 eV, or 16% of the largest."}, "with_the_guest_on_the_face_of_the_other_material": {"form": "added, 1.1 Å beyond the outermost plane of the face of Ti", "r²SCAN": {"guest_to_neighbours_A": {"Ti": [1.96, 1.96, 1.96]}, "largest_move_of_the_host_A": 0.06, "guest_Hirshfeld_moment_muB": 0.06, "change_in_work_function_eV": 0.03, "segregation_energy_eV": -1.92}, "PBEsol": {"guest_Hirshfeld_moment_muB": 0.02}, "RPBE": {"guest_Hirshfeld_moment_muB": 0.04}, "change_in_work_of_separation_eV_per_guest": {"r²SCAN": -0.44, "PBEsol": -0.42, "RPBE": -0.48}, "at_this_coverage": {"r²SCAN": {"J_m2": -0.08, "percent_of_the_clean_work": -2.4}}, "agreement": "The methods agree on the sign. In r²SCAN, PBEsol and RPBE it lowers the work of separation of the interface. They span 0.06 eV, or 12% of the largest."}, "notes_on_the_results": {"doubts": ["In r²SCAN, PBEsol and RPBE, on the faces, the cell without the guest is magnetic, and the guest can change its moments.", "The clean Al3Sc parts more easily within itself, so this isn't where the joint would break, and its own atoms may also gain by staying on the other face."]}}, "structure": {"about": "The lowest form at the interface, relaxed in r²SCAN, in Å, from the guest outwards. The interface is normal to z.", "cell": [[8.669, 5.005, 0.0], [-8.669, 5.005, 0.0], [-2.89, 1.668, 23.633]], "atoms": "H 0.00 0.00 0.00; Ti -1.50 -0.86 0.70; Ti 1.50 -0.86 0.70; Ti 0.00 1.73 0.70; Sc 0.00 0.00 -1.89; Al -1.49 -2.47 -1.70; Al 1.49 -2.47 -1.70; Al -2.89 -0.05 -1.70; Al 2.89 -0.05 -1.70; Al -1.40 2.53 -1.70; Al 1.40 2.53 -1.70; Ti 0.00 -1.70 2.90; Ti 1.48 0.85 2.90; Ti -1.48 0.86 2.90; Ti 2.91 1.68 0.49; Ti 0.00 -3.36 0.49; Ti -2.91 1.68 0.49; Ti -2.89 -3.32 0.69; Ti 4.32 -0.84 0.69; Ti -4.32 -0.84 0.69; Ti 1.43 4.16 0.69; Ti -1.43 4.16 0.69; Al 1.47 -0.85 -4.13; Al -1.47 -0.85 -4.13; Al 0.00 1.70 -4.13; Ti 2.90 -1.67 3.04; Ti -2.90 -1.67 3.04; Ti 0.00 3.35 3.03; Al 4.28 -2.47 -1.70; Al -4.28 -2.47 -1.70; Ti -1.42 -4.15 2.91; Ti 4.31 0.85 2.91; Ti 2.89 3.31 2.91; Ti -2.89 3.31 2.91; Ti -4.31 0.85 2.91; Sc 0.00 -3.33 -4.13; Sc 2.89 1.67 -4.13; Sc -2.89 1.67 -4.13; Ti -1.47 -0.85 5.39; Ti 1.47 -0.85 5.39; Ti 0.00 1.70 5.39; Al 2.89 -3.31 -4.10; Al -2.89 -3.31 -4.10; Al -4.32 -0.84 -4.10; Al 4.32 -0.84 -4.11; Al 1.43 4.16 -4.11; Ti -5.78 1.69 0.69; Sc -5.78 0.00 -1.82; Sc 5.78 0.00 -1.82; Ti 2.89 1.67 5.28; Ti -2.89 1.67 5.28; Ti 0.00 -3.34 5.28; Al 0.00 -1.67 -6.50; Al 1.45 0.84 -6.50; Al -1.45 0.84 -6.50; Ti 1.42 4.16 5.39; Ti 4.31 -0.85 5.39; Ti -1.42 4.16 5.39; Ti -2.89 -3.31 5.39; Ti -4.31 -0.85 5.39; Sc 2.89 -1.67 -6.48; Sc -2.89 -1.67 -6.48; Sc 0.00 3.34 -6.48; Ti 1.45 0.84 7.61; Ti 0.00 -1.68 7.61; Ti -1.46 0.84 7.61; Al 1.44 -4.17 -6.50; Al 4.33 0.84 -6.50; Al -1.44 -4.17 -6.50; Al 2.89 3.34 -6.50; Al -4.33 0.84 -6.50; Ti -7.25 0.85 2.91; Ti -5.78 1.70 5.39; Al 7.24 -0.84 -4.10; Ti 2.89 -1.67 7.81; Ti 0.00 3.34 7.81; Ti -2.89 -1.67 7.81; Ti 4.32 0.84 7.61; Ti 2.89 3.32 7.61; Ti -1.44 -4.16 7.61; Ti -4.33 0.84 7.61; Ti -2.89 3.32 7.61; Al 8.67 -0.06 -1.70; Al 5.78 -1.67 -6.50; Sc 0.00 0.00 -8.88; Al 1.44 -2.50 -8.85; Al 2.89 0.00 -8.85; Al -1.44 -2.50 -8.85; Al 1.45 2.50 -8.85; Al -1.45 2.50 -8.85; Al -2.89 0.00 -8.85; Sc 0.00 0.00 10.11; Al 0.00 -5.00 -8.85; Al 4.33 2.50 -8.85; Al 4.34 -2.50 -8.85; Al 2.89 0.05 10.00; Al 1.40 -2.53 10.00; Al 1.49 2.48 10.00; Al -1.40 -2.53 10.00; Al -1.49 2.48 10.00; Al -2.89 0.05 10.00; Ti -7.24 0.84 7.61; Sc 5.78 0.00 -8.88; Sc -5.78 0.00 -8.88; Al 4.29 2.48 10.00; Al -4.29 2.48 10.00; Al 1.43 -0.82 -11.24; Al -1.43 -0.82 -11.24; Al 0.00 1.65 -11.24; Sc 5.78 0.00 10.11; Sc -5.78 0.00 10.11; Sc 2.89 1.67 -11.21; Sc 0.00 -3.34 -11.21; Sc -2.89 1.67 -11.21; Al 4.35 -0.82 -11.24; Al 2.89 -3.36 -11.24; Al -4.35 -0.82 -11.24; Al 5.78 1.65 -11.24; Al -8.67 0.05 10.00; Al 7.20 -0.82 -11.24; Al -7.21 -0.82 -11.24"}, "run_times": ["relaxations with the learned potential PET-MAD, which propose the guest's sites, 3 runs (108 to 120 atoms): 92 to 119 s each on 16 vCPUs (AMD EPYC, Intel Xeon).", "r²SCAN relaxation, 12 runs (108 to 121 atoms): 79 to 268 s each on 8 vCPUs (AMD EPYC).", "r²SCAN single point, with a search for lower electronic states, in the DFT code, 3 runs (108 to 109 atoms): 247 to 416 s each on 8 vCPUs (AMD EPYC).", "PBEsol stresses of the perfect crystal, for its lattice, in the DFT code (4 atoms): 5 s on 16 vCPUs (AMD EPYC).", "PBEsol single point, with a search for lower electronic states, in the DFT code, 2 runs (108 to 109 atoms): 119 to 137 s each on 8 vCPUs (AMD EPYC).", "RPBE stresses of the perfect crystal, for its lattice, in the DFT code (4 atoms): 5 s on 16 vCPUs (AMD EPYC).", "RPBE single point, with a search for lower electronic states, in the DFT code, 2 runs (108 to 109 atoms): 141 to 166 s each on 8 vCPUs (AMD EPYC).", "r²SCAN single point, with a search for lower electronic states, in the DFT code, 10 runs (120 to 121 atoms): 608 to 6,836 s each on 16 vCPUs (AMD EPYC, Intel Xeon).", "PBEsol single point, with a search for lower electronic states, in the DFT code, 5 runs (120 to 121 atoms): 235 to 1,834 s each on 16 vCPUs (AMD EPYC, Intel Xeon).", "RPBE single point, with a search for lower electronic states, in the DFT code, 6 runs (120 to 121 atoms): 319 to 1,939 s each on 16 vCPUs (AMD EPYC, Intel Xeon).", "r²SCAN relaxation, in which at least one calculation stopped for want of memory, 6 runs: 282 to 523 s each on 8 vCPUs (AMD EPYC, Intel Xeon).", "r²SCAN relaxation, 5 runs (120 to 121 atoms): 18 to 21 s each on one H200.", "r²SCAN relaxation (120 atoms): 365 s on 16 vCPUs (AMD EPYC).", "r²SCAN single point, with a search for lower electronic states, in the DFT code (120 atoms): 112 s on one H200.", "PBEsol single point, with a search for lower electronic states, in the DFT code (121 atoms): 51 s on one H100."]}